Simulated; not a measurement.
{"formula": "Sr3SiO5", "space_group": "P4/ncc", "property": "large polarons", "method": {"name": "r²SCAN, by Fröhlich's model and Feynman's solution of it, from the band masses, the Born charges and the vibrations at Γ", "program": "dft", "known_error": "In our tests on six simple semiconductors and halides, the electrons' coupling lay within 20% of the value that follows from measurements in five (listed by Devreese, arXiv:cond-mat/0004497) and was half of it in CuCl (whose measured phonon we took from memory), and holes, edges of d or f bands and compounds of Pb, Bi or Po weren't tested."}, "notes": ["Masses are in electron masses, at the polar phonons' energy from each band edge, and α is the Fröhlich coupling. The model leaves out short-range forces, which can trap a carrier whatever its α.", "The remaining notes are on the crystal's structure and ground state.", "The gap in r²SCAN is typically 20 to 30% too narrow, by our tests."], "caution": "The crystal's structure or ground state is in some doubt; see the notes after the results.", "values": {"electron_frohlich_coupling": 2.46, "electron_polaron_binding_meV": 139, "electron_polaron_mass_m_e": 0.69, "hole_frohlich_coupling": null, "hole_polaron_binding_meV": null, "hole_polaron_mass_m_e": null, "mean_longitudinal_polar_phonon_meV": 55}, "structure": {"origin_choice": 2, "cell": {"a": 6.956, "c": 10.788}, "sites": [["Sr", "4c", 0.25, 0.25, 0.0088], ["Sr", "8f", 0.0614, 0.9386, 0.25], ["Si", "4b", 0.75, 0.25, 0], ["O", "4c", 0.25, 0.25, 0.2798], ["O", "16g", 0.0911, 0.6521, 0.4079]], "relaxed_in": "r²SCAN", "starting_structure": "a measured one from the Crystallography Open Database"}, "ground_state": {"method": "r²SCAN", "program": "dft", "energy_above_hull_meV_per_atom": 6, "magnetic_order": "none"}, "notes_on_the_results": {"notes": ["ε∞ is 3.21 and ε₀ is 13.0, and 1/ε∞ − 1/ε₀, as a mean over directions, is 0.235. The longitudinal polar modes that screen most lie between 31 and 120 meV. One mean stands for them only roughly.", "Electrons, at Γ: the conductivity mass is 0.42, and α uses ⟨√m⟩² = 0.42. Summed over the polar modes, α is 2.46, and with a mean phonon of 55 meV the length √(ħ/2mω) is 12.9 Å. The polaron is bound by 139 meV, and its mass is 0.69.", "Holes, at M: the conductivity mass is 1.7, and α uses ⟨√m⟩² = 2.6, over 2 bands. Summed over the polar modes, α is 6.10, and with a mean phonon of 55 meV the length √(ħ/2mω) is 5.2 Å. The polaron is bound by 374 meV, and its mass is 35. With the band's anisotropy, the coupling is taken to add to the polaron's mass as α = 7.48 would in a round band. The bands' mixing, which is left out, would make the polaron heavier. By direction and band, the masses run from about 0.63 to 14 or more, so one mass stands for them only roughly. The polaron's binding and mass are unsure, since so strongly coupled a carrier may well trap itself and hop, which a large polaron's model doesn't describe. None of these numbers for the holes counts as a value, since in r²SCAN another valley, or a flat stretch of the band, lies within 0.05 eV of their edge, and the model leaves that out.", "The remaining notes are on the crystal's structure and ground state.", "Learned potentials relaxed some other structures of this formula and put them higher, and DFT didn't calculate them, so one may still be lower."]}, "run_times": {"this_property": ["r²SCAN DFPT Γ-point phonons, permittivity and Born charges with their ground state (36 atoms, 36 k-points): 8.3 min on 16 vCPUs (AMD EPYC).", "r²SCAN single point with band energies, 2 runs (36 atoms, 36 k-points, bands at 49 k-points): 13 to 15 s each on 16 vCPUs (AMD EPYC).", "r²SCAN single point with band energies, 2 runs (36 atoms, 36 k-points, bands at 3 k-points): 15 to 21 s each on 4 vCPUs.", "Together these used 2.4 vCPU-hours."]}}